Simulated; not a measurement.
{"formula": "InGa2As3", "space_group": "Cc", "property": "point defect", "of": {"defect": "interstitial Ga"}, "method": {"name": "HSE06 supercell at one k-point, with the atoms held where r²SCAN+rVV10 left them after a search in PBEsol, and corrected for its size", "program": "VASP 6.6.1, with our DFT code for the band gap and the permittivities, and pydefect 0.10.1 for the correction", "known_error": "This sort of defect wasn't checked systematically, but donors' levels deeper than 0.1 eV were 0.3 eV from measured ones on average, and anion vacancies' 0.5 eV."}, "notes": ["Charges from +3 to +1 were calculated, in a supercell of 48 atoms whose images lie 10.8 Å apart. There, at one mean-value k-point, away from Γ, VASP relaxed eight defect structures with PBEsol, and then, with r²SCAN+rVV10, the best at each charge that the defect held. A relaxation stops, often at its first step in the second functional, once it is predicted to gain under 4 meV more in the first or 8 meV in the second, and that gain is counted. One that runs out of steps may have up to 50 meV left. The size correction (after Kumagai and Oba) uses a static permittivity of 14.3 to 14.4 by axis.", "Only its likeliest places were calculated, so a lower one may have been missed. Only the nearest neighbours are listed, so longer bonds may be left out.", "A shallow level's depth isn't the hybrid's own, since the model takes its mass and permittivity from the study in r²SCAN."], "caution": "The crystal's structure or ground state is in some doubt; see the notes after the results.", "structure": {"cell": {"a": 7.085, "b": 12.295, "c": 7.073, "beta": 109.27}, "sites": [["In", "4a", 0, 0.086, 0], ["Ga", "4a", 0.0003, 0.417, -0.0001], ["Ga", "4a", 0.4992, 0.246, -0.0006], ["As", "4a", 0.364, 0.4071, 0.1102], ["As", "4a", 0.3675, 0.2399, 0.6302], ["As", "4a", 0.3918, 0.0817, 0.1321]], "relaxed_in": "r²SCAN+rVV10", "starting_structure": "a calculated one from the Alexandria database"}, "values": {"host_band_gap_eV": 1.01, "stable_charges": [3, 1, 0], "further_charges_may_be_stable": true, "transition_levels": [{"charges": "+3/+1", "above_valence_band_eV": 0.15, "below_conduction_band_eV": 0.86}, {"charges": "+1/0", "above_valence_band_eV": 1.01, "below_conduction_band_eV": 0.0, "kind": "shallow donor"}]}, "ground_state": {"method": "r²SCAN+rVV10", "program": "our DFT code", "energy_above_hull_meV_per_atom": 11, "magnetic_order": "none"}, "notes_on_the_results": {"notes": ["VASP then ran HSE06 on three of the defect's structures and on the perfect cell, with the atoms held. Those are the states that were stable in r²SCAN or might become so, and the hybrid hasn't tested any other charge. The valence-band top is the perfect cell's highest level, moved by r²SCAN's step from its k-point to the true top, and the gap of 1.0 eV is HSE06's by our DFT code.", "As the Fermi level rises through the gap, the defect's charge goes from +3 to +1, then 0. (+3/+1) lies 0.15 eV above the valence-band top and 0.86 eV below the conduction-band bottom. It takes more than one electron at once, but there the charge +2 lies 0.06 eV higher, so near that a negative U isn't shown. (+1/0) is shallow: no supercell had that charge, and a hydrogen-like model with a calculated band mass of 0.063 free-electron masses binds it by under 0.01 eV. No negative state was found to be stable in the gap.", "Counting from the valence-band top, the study from r²SCAN+rVV10's energies, in the same gap, has (+1/0) shallow, under 0.01 eV from the conduction-band bottom by a hydrogen-like model.", "At a charge of +3, it has 4 As at 2.48 to 2.56 Å, 1 In at 2.96 Å and 2 Ga at 3.01 Å. At a charge of +1, it has 2 Ga at 2.67 Å, 2 In at 2.77 Å and 6 As at 2.85 to 3.08 Å.", "No run was made at a charge of 0, so a deeper state there isn't ruled out. No run was made at a negative charge, since the search stops where PBEsol shows no level of the defect's own for more electrons, so such a state isn't ruled out. That near the valence-band top, and at so high a charge, (+3/+1) may not lie in the gap at all, given the error of the correction for the cell's size. Not every starting structure settled in the search for a distortion that traps an electron at a charge of +3, so a lower state at a charge of +2 may have been missed.", "The remaining notes are on the crystal's structure and ground state.", "At its size, the gap in r²SCAN+rVV10 is typically 20 to 40% too narrow, by our tests, and can be under half the real one."]}, "run_times": {"this_property": ["Our DFT code, r²SCAN single point, 2 runs (12 atoms): 11 s (36 k-points) and 29 s (135 k-points) on 4 vCPUs (AMD EPYC).", "Our DFT code, r²SCAN single point with band energies (12 atoms, 100 k-points, bands at 150 k-points): 32 s on 16 vCPUs (AMD EPYC).", "Our DFT code, r²SCAN single point with band energies, 2 runs (12 atoms): 19 s (4×4×4 k-mesh, bands at 4 k-points) and 25 s (100 k-points, bands at 5 k-points) on 4 vCPUs (AMD EPYC).", "Our DFT code, HSE06 single point with band energies (12 atoms, 4×4×4 k-mesh, bands at 2 k-points): 3.1 min on 16 vCPUs (AMD EPYC).", "Our DFT code, r²SCAN DFPT Γ-point phonons, permittivity and Born charges with their ground state (12 atoms, 135 k-points, further k-points of its own for the field's response): 3.8 min on 16 vCPUs (AMD EPYC).", "pydefect, finite-size charge corrections, 14 runs: 2 to 4 s each on 4 vCPUs, summing to 34 s.", "Its runs, timed or not, include those on the perfect crystal, and the semilocal search for the defect's structures."]}}